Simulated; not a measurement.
{"formula": "MgTi5Pd6", "space_group": "Immm", "property": "magnetic ground state among collinear orders", "method": {"name": "r²SCAN", "program": "dft", "known_error": "On metals with no moment on V to Ni or in an f shell in our tests, it told rightly whether a magnet has a net moment or is an antiferromagnet in 4 of 7, gave moments to 7 of 18 that have no magnetic order, and made weak magnets' moments several times too large. Its competing phases and elements may have used any of our builds. Put on one zero, their energies agreed within 0.13 meV per atom in nine of ten, but about one magnetic run in fifty ended in another state."}, "notes": ["The moments are spins alone, and a site's is that within a sphere whose radius is about 0.4 of its atom's shortest bond.", "A label such as Ti1 counts that element's sites, in the structure's order.", "r²SCAN can give a metal moments that are too large, or that the real one lacks, and can choose the wrong order."], "caution": "Some of these results are doubtful; see the notes after them.", "structure": {"cell": {"a": 4.115, "b": 7.384, "c": 12.249}, "sites": [["Mg", "2a", 0, 0, 0], ["Ti", "2d", 0.5, 0, 0.5], ["Ti", "4i", 0, 0, 0.3435], ["Ti", "4j", 0.5, 0, 0.1805], ["Pd", "4h", 0, 0.2664, 0.5], ["Pd", "8l", 0, 0.2414, 0.168]], "relaxed_in": "r²SCAN", "starting_structure": "a calculated one from the Alexandria database"}, "values": {"magnetic_order": "antiferromagnetic", "kind_of_order_is_decided_in_this_method": true, "net_moment_μB_per_formula_unit": 0.0, "site_moments_μB": {"Ti1": [0.57, -0.57], "Ti2": [0.8, -0.8], "Ti3": [0.5, -0.5]}, "list_of_orders": [{"order": "the ground state's order (spins opposed in none of the Ti1–Ti2 pairs at 2.81 Å, all of the Ti2–Ti3 pairs at 3.72 Å, none of the Ti2–Ti2 pairs at 3.82 Å and none at 4.11 Å)", "energy_meV_per_magnetic_atom": -3.4}, {"order": "spins opposed in none of the Ti1–Ti2 pairs at 2.81 Å, half of the Ti2–Ti3 pairs at 3.72 Å, none of the Ti2–Ti2 pairs at 3.82 Å and none at 4.11 Å", "energy_meV_per_magnetic_atom": -1.0}, {"order": "parallel spins", "energy_meV_per_magnetic_atom": 0}, {"order": "spins opposed in all of the Ti1–Ti2 pairs at 2.81 Å, all of the Ti2–Ti3 pairs at 3.72 Å, none of the Ti2–Ti2 pairs at 3.82 Å and none at 4.11 Å", "energy_meV_per_magnetic_atom": 22}]}, "ground_state": {"method": "r²SCAN", "program": "dft", "energy_above_hull_meV_per_atom": 30}, "notes_on_the_results": {"notes": ["By their coarse meshes of k-points, the list's energies can be several meV off.", "Spins are parallel out to 2.87 Å, and opposed in all of the Ti2–Ti3 pairs at 3.70 Å and in none of the Ti2–Ti2 pairs at 3.83 Å. The spins form alternating (010) layers, 3.7 Å apart.", "This is the lowest state found from 27 collinear starts. The list's distances and energies, per Ti, are from rougher runs with fewer k-points, on the structure relaxed from parallel spins. With the two compared states relaxed and with the full k-points, this state lies 4.0 meV per Ti below parallel spins. The list leaves out further states, from +4.2 up."]}}